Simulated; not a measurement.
{"series": "Responses to fields and strains: ZnO with 4 X on cation sites, in a cell of 48 formula units, as a film at 0% strain", "what_changes": "the element X", "about": "These values are gathered from the members' own records, and the series may have further members that aren't given here. A pair of members is compared in the methods that have both. The methods disagree on it if two put it in opposite orders, each by more than any stated margin, and it's otherwise too close to tell if one is within that margin. Signs are counted likewise. A percentage is null where the mean size is within the margin. Agreement between methods doesn't show that they're right.", "quantities": [{"quantity": "the wurtzite phase's static permittivity along c", "methods_and_checks": ["DFT, for one domain at 0 K, from structures that the learned potential PET-MAD proposed. Each functional has its own relaxations. Against measurements, the static permittivity of stress-free cells in r²SCAN+rVV10 had errors of +12 to +18% (2 values) in ZnO and its alloys."], "members": [{"member": "Be", "r²SCAN+rVV10": 9.44, "r²SCAN": 9.58, "PBEsol": 10.52, "LDA": 9.81}, {"member": "Ca", "r²SCAN+rVV10": 9.66, "r²SCAN": 9.78, "PBEsol": 10.71, "LDA": 10.04}, {"member": "Cd", "note": "Its own record lists a doubt. In PBEsol the wurtzite phase's gap is under 0.6 eV, where a functional's error in the gap can weigh heavily on the responses.", "r²SCAN+rVV10": 9.87, "r²SCAN": 9.99, "PBEsol": 11.4, "LDA": 10.62}], "agreement": {"margin": 0.05, "all methods": {"on_each_member's_sign": {"agree": 3, "disagree": 0}, "on_each_pair's_order": {"agree": 3, "disagree": 0}}, "r²SCAN against r²SCAN+rVV10": {"on_each_member's_sign": {"agree": 3, "disagree": 0}, "on_each_pair's_order": {"agree": 3, "disagree": 0}, "mean_difference": 0.127, "mean_absolute_difference_as_percent_of_the_mean_size": 1.3, "mean_absolute_difference_in_changes_between_members_as_percent_of_their_mean_size": 4.7}, "PBEsol against r²SCAN+rVV10": {"on_each_member's_sign": {"agree": 3, "disagree": 0}, "on_each_pair's_order": {"agree": 3, "disagree": 0}, "mean_difference": 1.22, "mean_absolute_difference_as_percent_of_the_mean_size": 12.6, "mean_absolute_difference_in_changes_between_members_as_percent_of_their_mean_size": 111.6}, "LDA against r²SCAN+rVV10": {"on_each_member's_sign": {"agree": 3, "disagree": 0}, "on_each_pair's_order": {"agree": 3, "disagree": 0}, "mean_difference": 0.5, "mean_absolute_difference_as_percent_of_the_mean_size": 5.2, "mean_absolute_difference_in_changes_between_members_as_percent_of_their_mean_size": 88.4}}}, {"quantity": "the wurtzite phase's e33, in C/m²", "methods_and_checks": ["DFT, for one domain at 0 K, from structures that the learned potential PET-MAD proposed. Each functional has its own relaxations. Against measurements, the constants e of stress-free cells in r²SCAN+rVV10 had errors of +9 to +43% (3 values) in ZnO and its alloys."], "members": [{"member": "Be", "r²SCAN+rVV10": 1.28, "r²SCAN": 1.22, "PBEsol": 1.2, "LDA": 1.27}, {"member": "Ca", "r²SCAN+rVV10": 1.5, "r²SCAN": 1.43, "PBEsol": 1.38, "LDA": 1.47}, {"member": "Cd", "note": "Its own record lists a doubt. In PBEsol the wurtzite phase's gap is under 0.6 eV, where a functional's error in the gap can weigh heavily on the responses.", "r²SCAN+rVV10": 1.37, "r²SCAN": 1.3, "PBEsol": 1.28, "LDA": 1.35}], "agreement": {"margin": 0.015, "all methods": {"on_each_member's_sign": {"agree": 3, "disagree": 0}, "on_each_pair's_order": {"agree": 3, "disagree": 0}}, "r²SCAN against r²SCAN+rVV10": {"on_each_member's_sign": {"agree": 3, "disagree": 0}, "on_each_pair's_order": {"agree": 3, "disagree": 0}, "mean_difference": -0.0667, "mean_absolute_difference_as_percent_of_the_mean_size": 4.8, "mean_absolute_difference_in_changes_between_members_as_percent_of_their_mean_size": 4.5}, "PBEsol against r²SCAN+rVV10": {"on_each_member's_sign": {"agree": 3, "disagree": 0}, "on_each_pair's_order": {"agree": 3, "disagree": 0}, "mean_difference": -0.0967, "mean_absolute_difference_as_percent_of_the_mean_size": 7.0, "mean_absolute_difference_in_changes_between_members_as_percent_of_their_mean_size": 18.2}, "LDA against r²SCAN+rVV10": {"on_each_member's_sign": {"agree": 3, "disagree": 0}, "on_each_pair's_order": {"agree": 3, "disagree": 0}, "mean_difference": -0.02, "mean_absolute_difference_as_percent_of_the_mean_size": 1.4, "mean_absolute_difference_in_changes_between_members_as_percent_of_their_mean_size": 9.1}}}, {"quantity": "the wurtzite phase's d33 with its plane clamped, in pm/V", "methods_and_checks": ["DFT, for one domain at 0 K, from structures that the learned potential PET-MAD proposed. Each functional has its own relaxations. Against measurements, the constants d of stress-free cells in r²SCAN+rVV10 had errors of +71 to +122% (2 values) in ZnO and its alloys."], "members": [{"member": "Be", "r²SCAN+rVV10": 5.48, "r²SCAN": 5.25, "PBEsol": 5.29, "LDA": 5.09}, {"member": "Ca", "r²SCAN+rVV10": 8.12, "r²SCAN": 7.74, "PBEsol": 7.53, "LDA": 7.35}, {"member": "Cd", "note": "Its own record lists a doubt. In PBEsol the wurtzite phase's gap is under 0.6 eV, where a functional's error in the gap can weigh heavily on the responses.", "r²SCAN+rVV10": 6.55, "r²SCAN": 6.28, "PBEsol": 6.27, "LDA": 6.02}], "agreement": {"margin": 0.05, "all methods": {"on_each_member's_sign": {"agree": 3, "disagree": 0}, "on_each_pair's_order": {"agree": 3, "disagree": 0}}, "r²SCAN against r²SCAN+rVV10": {"on_each_member's_sign": {"agree": 3, "disagree": 0}, "on_each_pair's_order": {"agree": 3, "disagree": 0}, "mean_difference": -0.293, "mean_absolute_difference_as_percent_of_the_mean_size": 4.4, "mean_absolute_difference_in_changes_between_members_as_percent_of_their_mean_size": 5.7}, "PBEsol against r²SCAN+rVV10": {"on_each_member's_sign": {"agree": 3, "disagree": 0}, "on_each_pair's_order": {"agree": 3, "disagree": 0}, "mean_difference": -0.353, "mean_absolute_difference_as_percent_of_the_mean_size": 5.3, "mean_absolute_difference_in_changes_between_members_as_percent_of_their_mean_size": 15.2}, "LDA against r²SCAN+rVV10": {"on_each_member's_sign": {"agree": 3, "disagree": 0}, "on_each_pair's_order": {"agree": 3, "disagree": 0}, "mean_difference": -0.563, "mean_absolute_difference_as_percent_of_the_mean_size": 8.4, "mean_absolute_difference_in_changes_between_members_as_percent_of_their_mean_size": 14.4}}}, {"quantity": "the wurtzite phase's thickness coupling kt², in %", "methods_and_checks": ["DFT, for one domain at 0 K, from structures that the learned potential PET-MAD proposed. Each functional has its own relaxations. This quantity wasn't checked against measurements in ZnO."], "members": [{"member": "Be", "r²SCAN+rVV10": 7.8, "r²SCAN": 7.0, "PBEsol": 6.4, "LDA": 6.9}, {"member": "Ca", "r²SCAN+rVV10": 12.5, "r²SCAN": 11.4, "PBEsol": 9.9, "LDA": 10.8}, {"member": "Cd", "note": "Its own record lists a doubt. In PBEsol the wurtzite phase's gap is under 0.6 eV, where a functional's error in the gap can weigh heavily on the responses.", "r²SCAN+rVV10": 9.3, "r²SCAN": 8.5, "PBEsol": 7.4, "LDA": 8.0}], "agreement": {"margin": 0.15, "all methods": {"on_each_member's_sign": {"agree": 3, "disagree": 0}, "on_each_pair's_order": {"agree": 3, "disagree": 0}}, "r²SCAN against r²SCAN+rVV10": {"on_each_member's_sign": {"agree": 3, "disagree": 0}, "on_each_pair's_order": {"agree": 3, "disagree": 0}, "mean_difference": -0.9, "mean_absolute_difference_as_percent_of_the_mean_size": 9.1, "mean_absolute_difference_in_changes_between_members_as_percent_of_their_mean_size": 6.4}, "PBEsol against r²SCAN+rVV10": {"on_each_member's_sign": {"agree": 3, "disagree": 0}, "on_each_pair's_order": {"agree": 3, "disagree": 0}, "mean_difference": -1.97, "mean_absolute_difference_as_percent_of_the_mean_size": 19.9, "mean_absolute_difference_in_changes_between_members_as_percent_of_their_mean_size": 25.5}, "LDA against r²SCAN+rVV10": {"on_each_member's_sign": {"agree": 3, "disagree": 0}, "on_each_pair's_order": {"agree": 3, "disagree": 0}, "mean_difference": -1.3, "mean_absolute_difference_as_percent_of_the_mean_size": 13.2, "mean_absolute_difference_in_changes_between_members_as_percent_of_their_mean_size": 17.0}}}, {"quantity": "the wurtzite phase's C33, in GPa", "methods_and_checks": ["DFT, for one domain at 0 K, from structures that the learned potential PET-MAD proposed. Each functional has its own relaxations. Against measurements, the stiffness of stress-free cells in r²SCAN+rVV10 had errors of −19 to +14% (5 values) in ZnO and its alloys."], "members": [{"member": "Be", "r²SCAN+rVV10": 235.0, "r²SCAN": 232.0, "PBEsol": 227.0, "LDA": 250.0}, {"member": "Ca", "r²SCAN+rVV10": 185.0, "r²SCAN": 185.0, "PBEsol": 184.0, "LDA": 200.0}, {"member": "Cd", "note": "Its own record lists a doubt. In PBEsol the wurtzite phase's gap is under 0.6 eV, where a functional's error in the gap can weigh heavily on the responses.", "r²SCAN+rVV10": 209.0, "r²SCAN": 208.0, "PBEsol": 204.0, "LDA": 225.0}], "agreement": {"margin": 1.5, "all methods": {"on_each_member's_sign": {"agree": 3, "disagree": 0}, "on_each_pair's_order": {"agree": 3, "disagree": 0}}, "r²SCAN against r²SCAN+rVV10": {"on_each_member's_sign": {"agree": 3, "disagree": 0}, "on_each_pair's_order": {"agree": 3, "disagree": 0}, "mean_difference": -1.33, "mean_absolute_difference_as_percent_of_the_mean_size": 0.6, "mean_absolute_difference_in_changes_between_members_as_percent_of_their_mean_size": 6.0}, "PBEsol against r²SCAN+rVV10": {"on_each_member's_sign": {"agree": 3, "disagree": 0}, "on_each_pair's_order": {"agree": 3, "disagree": 0}, "mean_difference": -4.67, "mean_absolute_difference_as_percent_of_the_mean_size": 2.2, "mean_absolute_difference_in_changes_between_members_as_percent_of_their_mean_size": 14.0}, "LDA against r²SCAN+rVV10": {"on_each_member's_sign": {"agree": 3, "disagree": 0}, "on_each_pair's_order": {"agree": 3, "disagree": 0}, "mean_difference": 15.3, "mean_absolute_difference_as_percent_of_the_mean_size": 7.3, "mean_absolute_difference_in_changes_between_members_as_percent_of_their_mean_size": 2.0}}}]}